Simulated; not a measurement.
{"formula": "PuSb2", "space_group": "Cmce", "property": "orbital make-up of the electronic states", "method": {"name": "r²SCAN+rVV10, with Löwdin's projections of the states", "program": "our DFT code", "known_error": "In our tests on 61 crystals, our DFT code and VASP agreed within 0.05 eV on a centre and 1 point on a share nine times in ten, but another choice of orbitals often changes a share by 10 to 60% of itself, and typically moves a centre by 0.1 eV, or by 0.3 for an early metal's d and 0.7 for a metal's p."}, "notes": ["Our DFT code projects the states on free atoms' orbitals, made orthogonal by Löwdin's method, and our own script averages over energy, so counts and shares are approximate.", "A shell's centre is the mean energy of the middle 80% of its filled states, over all its element's atoms, and its marks are the means around their 10% and 90% points. Its count includes its share of the bonds, so a formally empty shell has one too.", "Energies are from the Fermi level, and states are counted down to −12 eV, or −17 for Pu 6d, Sb 5s and Sb 5p. A shell may have gaps between its marks, so its centre is a mean and needn't be a level. Weight in a distant band can pull a mark far out, and the centre too.", "In reality the 5f states of Pu are much changed by spin–orbit coupling and by correlation, which are left out, so their figures are only a rough guide.", "Densities of states are of both spins, and are converged to about 5%, except beside narrow peaks and in dips. Those at the Fermi level are averaged over about 0.1 eV, so beside a steep edge they take in its tail.", "The rest of the states lies in shells that aren't named, such as most elements' outer s, or in no orbital, as between the atoms. Most metals' empty p shells aren't projected on, so their neighbours' counts and shares take in part of that weight.", "The d shell of Pu is wide enough to take in part of the neighbours' states, so its weight in the filled states and at the Fermi level can be too high.", "These states are calculated without spin–orbit coupling, which would split Sb 5p.", "The remaining notes are on the crystal's structure and ground state.", "A partly filled 5f shell has several states in r²SCAN, and a calculation can end in one that is up to 0.1 eV per atom above the lowest, with another gap and another ranking of the magnetic orders. In our tests, r²SCAN's volumes for metals with moments on plutonium ran from 6% too small to 10% too large.", "The ground state's moments on plutonium are the spins alone, without the orbital moments that spin–orbit coupling brings. The real moments on plutonium, and their order, may be quite different, and in many such metals they vanish.", "DFT can miss strong correlation in the 5f bands of plutonium, so the real states at the Fermi level may be quite different.", "r²SCAN+rVV10 can give a metal moments that are too large, or that the real one lacks, and can choose the wrong order."], "caution": "The crystal's structure or ground state is in some doubt; see the notes after the results.", "structure": {"cell": {"a": 6.202, "b": 6.107, "c": 17.607}, "sites": [["Pu", "8f", 0, 0.1389, 0.1087], ["Sb", "8e", 0.25, 0.3796, 0.25], ["Sb", "8f", 0, 0.1424, 0.4351]], "relaxed_in": "r²SCAN+rVV10", "starting_structure": "a calculated one from the Materials Project"}, "values": {"filled_shells": {"Pu 6d": {"electrons_per_atom": 2.5, "centre_eV": null, "lower_mark_eV": null, "upper_mark_eV": -0.7}, "Pu 5f": {"electrons_per_atom": 5.3, "centre_eV": -1.06, "lower_mark_eV": -1.9, "upper_mark_eV": -0.3}, "Sb 5s": {"electrons_per_atom": 1.5, "centre_eV": -9.08, "lower_mark_eV": -10.9, "upper_mark_eV": -5.3}, "Sb 5p": {"electrons_per_atom": 3.2, "centre_eV": -2.5, "lower_mark_eV": -5.6, "upper_mark_eV": -0.7}}, "states_at_the_fermi_level_per_eV_per_atom": 0.46, "mean_states_per_eV_per_atom_in_ranges_from_the_fermi_level": {"−1.5 to 0 eV": 1.39, "−0.3 to 0 eV": 0.83, "0 to 0.3 eV": 0.64, "0 to 1.5 eV": 0.71}, "shares_at_the_fermi_level_percent": {"Pu 5f": 54, "Sb 5p": 30, "Pu 6d": 11, "Sb 5s": 3, "the rest": 2}, "states_at_the_fermi_level_per_eV_per_atom_of_its_element": {"Pu 6d": 0.15, "Pu 5f": 0.75, "Sb 5s": 0.019, "Sb 5p": 0.21}}, "ground_state": {"method": "r²SCAN+rVV10", "program": "our DFT code", "energy_above_hull_meV_per_atom": 0, "magnetic_order": "antiferromagnetic"}, "notes_on_the_results": {"notes": ["Part of Pu 6d lies far down, among the s bands, which pull its lower mark down to −9.4 eV, and can pull its centre too, which comes out at −3.29 eV, so neither is given as a value.", "Within 1.5 eV of the Fermi level the density of states, per eV and atom and averaged over about 0.1 eV, is highest (1.99) at −0.60 eV. It stays above half of that from −2.12 to −0.23 eV, which reaches beyond those 1.5 eV. Within 1.5 eV of the Fermi level it is lowest (0.30) at +0.90 eV.", "The remaining notes are on the crystal's structure and ground state.", "One compound that might be among its lowest competing phases, Pu₂Sb₅ (structure by analogy, space group P2_1/m, with 28 atoms in its primitive cell), went uncalculated, so the energy above the hull may be too low.", "Learned potentials relaxed some other structures of this formula and put them higher, and DFT didn't calculate them, so one may still be lower."]}, "run_times": {"this_property": ["Our DFT code, r²SCAN+rVV10 single point with density of states (24 atoms, 108 k-points, 484-point k-mesh for the density of states, spin-polarised): 4.7 min on 16 vCPUs (AMD EPYC)."]}}